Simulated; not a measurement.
{"formula": "Ba2Ca2Sb2S", "space_group": "I4/mmm", "property": "spin–orbit splittings at the band edges", "method": {"name": "r²SCAN with spin–orbit coupling", "program": "dft", "known_error": "In our tests on 11 semiconductors with no atom heavier than tellurium, r²SCAN's split-off energies were typically 5% under the measured ones (in Carrier and Wei, arXiv:cond-mat/0403409), while its gaps are usually too narrow, and its spin splittings have had only one test against measurement (Sakano et al., arXiv:1205.3005)."}, "notes": ["The bands, and so the gap, were made self-consistent with spin–orbit coupling, with no atom moved.", "The crystal has an inversion, which with time reversal keeps every level twofold, so no band's spins are split.", "Coordinates of k are in the reciprocal axes of the conventional cell.", "The remaining notes are on the crystal's structure and ground state.", "Without spin–orbit coupling, a narrow gap in r²SCAN+rVV10 of a compound of Sb, Te, Hg or Tl can be too wide as well as too narrow.", "With spin–orbit coupling a gap in r²SCAN+rVV10 is usually too narrow, so it needn't be nearer the real one than the gap without."], "values": {"r²SCAN_gap_without_the_coupling_eV": 0.88, "r²SCAN_gap_with_the_coupling_eV": 0.7, "valence_top_at": "zone-boundary point k = (0, 0, 1)", "conduction_bottom_at": "zone-boundary point k = (0, 0, 1)", "valence_spin_splitting_meV": 0, "valence_spin_splitting_coefficient_α_eV_Å": 0, "conduction_spin_splitting_meV": 0, "conduction_spin_splitting_coefficient_α_eV_Å": 0}, "structure": {"cell": {"a": 5.221, "c": 17.949}, "sites": [["Ba", "4e", 0, 0, 0.1742], ["Ca", "4c", 0, 0.5, 0], ["Sb", "4e", 0, 0, 0.3738], ["S", "2a", 0, 0, 0]], "relaxed_in": "r²SCAN+rVV10", "starting_structure": "a calculated one from the Alexandria database"}, "ground_state": {"method": "r²SCAN+rVV10", "program": "dft", "energy_above_hull_meV_per_atom": 0, "magnetic_order": "none"}, "notes_on_the_results": {"notes": ["Without the coupling, neither edge is a threefold level that lies clear of the other bands, so no split-off energy is given."]}, "run_times": {"this_property": ["r²SCAN single point, 2 runs (7 atoms): 6 s (36 k-points) and 8 s (147 k-points) on 4 vCPUs (AMD EPYC).", "r²SCAN single point with band energies, 2 runs (7 atoms, 100 k-points): 13 s (bands at 10 k-points) and 20 s (bands at 61 k-points) on 4 vCPUs (AMD EPYC).", "r²SCAN+SOC single point with band energies (7 atoms, 75 k-points, with a search for the band edges over many further k-points): 12 s on 16 vCPUs (AMD EPYC).", "Together these used 6.3 vCPU-minutes."]}}